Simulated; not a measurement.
{"material": "amorphous SiO₂/largely crystalline HfO₂ with an oxide layer of 50% Ac and 50% P", "family": "dipole layers between amorphous silica and largely crystalline hafnia", "design": {"dopant": "P", "codopant": "Ac", "share": 50}, "added_cations_1e14_per_cm2": {"Ac": 3.63, "P": 3.63}, "method": "Learned potentials made this structure. NEP89 quenched the two films, and PET-MAD relaxed them, and then, with every mass set to 25 u, melted the middle of the stack at 5000 K, held it at 3200 K for 4.5 ps, cooled it to 1400 K in 9 ps and then to 100 K, and relaxed it. r²SCAN at 500 eV (PAW, Γ point, dipole correction) then relaxed it for up to 12 steps, towards 0.12 eV/Å. Atoms tagged 0 stayed where the potentials put them, and those tagged 2 moved as one body. The undoped stacks' and crystalline oxides' values were calculated beforehand in the DFT code, with the same PAW files. A threshold shift is the vacuum step of a blank, which is the same stack with a layer of HfO₂, less this stack's. In trials with P alone, no chain of bonds joined the silica to the hafnia in 3 of 16 cells. The shift of such a cell is that of two separate faces with the oxide between them, and not of a bonded gate stack.", "check_against_measurements": "This method missed its check: for six elements, differences between mean shifts were 0.32 V off, where 0.25 was allowed and predicting no change gives 0.44. That supports a large change's direction, and not its size. The other quantities are unchecked. No measured shift was compared for Ac. No measured shift was compared for P.", "limits": "There is no silicon channel, gate metal or fixed charge, and the layer was put at the interface by hand. The potentials have no explicit long-range electrostatics. PET-MAD's energies favour large dipoles more than r²SCAN's do, so it probably exaggerates differences between layers. The slab's free faces can set its gap. The melt's height is fixed by an assumed volume for each oxide, which the added thickness mostly repeats.", "note": "This is one small glass. Its step scatters from glass to glass by 0.6 to 1.2 V, depending on the layer, so only the mean of many is a prediction. A state's shares are as the DFT code divides it among the atoms, and another division would give other shares.", "zero_of_the_shifts": "The blank only adds HfO₂ to HfO₂, which should shift nothing, yet its vacuum step lies 0.26 ± 0.05 V from that of the stack with no layer, for an unknown cause. So the zero of these shifts is unsure by about that much, and those from the blank were mostly more negative than the measured ones.", "threshold_shift_of_all_cells_V": {"mean": -0.328, "standard_error": 0.091, "cells": 127, "mean_from_the_stack_with_no_layer": -0.067}, "r2SCAN": {"vacuum_step_hafnia_less_silica_eV": -1.985, "slab_gap_eV": 3.598, "highest_filled_state_shares": {"Si": 0.02, "O": 0.93, "Hf": 0.0, "P": 0.0, "Ac": 0.04}, "lowest_empty_state_shares": {"Si": 0.0, "O": 0.42, "Hf": 0.56, "P": 0.0, "Ac": 0.02}, "threshold_shift_V": 0.369, "largest_force_left_eV_per_angstrom": 0.088, "dopants": {"Ac": {"effective_coordination_number": 5.77, "oxygen_bond_angstrom": 2.51, "share_of_its_oxygens_on_Si": 0.32, "share_of_its_oxygens_on_Hf": 0.59}, "P": {"effective_coordination_number": 3.95, "oxygen_bond_angstrom": 1.535, "share_of_its_oxygens_on_Si": 0.07, "share_of_its_oxygens_on_Hf": 0.67}}, "Si_O_Si_bridges": 44, "oxygens_on_one_Si": 8, "O_O_bonds": 0}, "structure_from_the_learned_potentials": {"cell_angstrom": [10.5, 10.5, 30.0], "elements": "Si O Si O O O O O O Si O O O O Si Si O Si O Si O O O O Si O Si Si O O Si O O Si Si Si O O O Si O Si O O O Si Si Si Si O O O O O O O O O O O Si Si O O Si O O Si O O O O Hf O O O O O O O O O O O Hf Hf Hf O Hf O O O O O Hf Hf O O Hf O Hf O O O Hf O O O O Hf Hf O O Hf O O O O Hf Hf O O Hf Hf O O Hf O O Hf O O O Hf Hf O O O Hf O Hf O Hf O P O O O P O O O O O Ac O P O O O Ac Ac O O Ac P O O", "tags": "111010101100101011100001100001100000100110101101111001101110001000011100111121222112111212221112212122221211222122212111211211122111122112212222111111111111111111111111", "positions_angstrom": [[6.013, 9.887, 10.606], [0.116, 0.924, 10.37], [2.922, 8.233, 11.64], [9.895, 1.526, 6.104], [8.489, 1.718, 11.968], [2.95, 8.216, 5.382], [4.291, 7.273, 11.932], [3.954, 6.67, 8.807], [10.163, 3.248, 11.325], [10.148, 1.64, 11.757], [7.539, 0.433, 5.336], [5.524, 9.154, 5.307], [1.588, 7.278, 11.654], [8.316, 4.594, 7.748], [5.774, 7.772, 12.576], [4.426, 3.384, 8.63], [3.941, 2.1, 12.51], [7.244, 4.433, 8.912], [2.383, 2.035, 10.358], [0.412, 2.685, 6.647], [1.203, 8.597, 7.293], [1.874, 0.763, 8.272], [1.94, 2.366, 6.231], [7.359, 5.781, 9.805], [8.063, 5.984, 11.253], [10.326, 4.081, 6.082], [7.068, 9.426, 5.777], [8.041, 10.284, 8.377], [0.317, 2.795, 8.276], [5.599, 8.565, 9.763], [1.628, 4.052, 15.052], [9.375, 7.399, 7.328], [2.1, 6.208, 6.876], [9.219, 7.242, 5.71], [4.06, 9.236, 6.037], [2.875, 1.327, 7.082], [2.8, 2.937, 14.788], [3.12, 4.274, 8.302], [8.546, 5.795, 5.385], [8.492, 3.235, 11.303], [6.018, 9.358, 12.167], [1.636, 7.568, 6.104], [7.123, 7.033, 12.012], [5.764, 4.244, 8.277], [7.725, 3.208, 9.883], [3.926, 1.839, 10.931], [8.265, 1.59, 6.213], [4.201, 8.245, 9.041], [0.555, 6.852, 10.474], [4.637, 3.13, 10.219], [7.454, 10.269, 9.905], [0.289, 7.352, 5.177], [3.415, 0.221, 6.038], [9.664, 6.268, 11.109], [3.05, 8.746, 10.076], [9.588, 9.929, 8.041], [1.235, 9.569, 18.484], [4.867, 0.556, 10.512], [0.33, 1.159, 13.164], [7.849, 1.303, 7.791], [10.303, 8.498, 8.091], [2.657, 5.803, 8.351], [1.417, 5.922, 9.434], [7.112, 9.356, 7.409], [8.732, 4.411, 6.204], [4.313, 8.902, 7.588], [8.168, 8.371, 5.176], [1.117, 1.72, 9.33], [2.86, 9.42, 12.69], [0.034, 8.137, 9.635], [4.19, 2.051, 7.727], [7.878, 3.098, 5.711], [7.934, 9.666, 19.129], [5.354, 10.222, 18.792], [0.97, 7.114, 19.022], [9.245, 5.271, 19.145], [0.755, 4.275, 24.823], [4.295, 0.561, 21.207], [4.257, 4.275, 24.823], [0.756, 9.524, 24.824], [9.508, 1.866, 22.814], [3.705, 8.291, 19.734], [4.681, 3.087, 20.451], [7.756, 9.523, 24.823], [3.935, 8.906, 17.718], [2.534, 5.892, 20.102], [6.116, 6.121, 20.255], [4.258, 9.523, 24.823], [5.131, 9.33, 20.569], [6.007, 9.841, 23.004], [6.005, 1.868, 22.814], [9.508, 9.84, 23.003], [2.252, 7.921, 17.0], [1.971, 4.598, 16.621], [0.615, 1.08, 18.352], [2.506, 8.373, 24.394], [4.253, 7.083, 24.761], [4.276, 5.841, 21.09], [9.508, 3.124, 24.396], [8.661, 7.639, 15.181], [4.257, 5.708, 23.293], [7.759, 4.274, 24.824], [7.759, 7.082, 24.764], [4.258, 1.834, 24.771], [9.566, 6.711, 20.464], [2.506, 4.593, 23.005], [6.532, 8.022, 19.932], [3.437, 5.702, 18.301], [9.508, 4.588, 23.001], [6.007, 3.123, 24.397], [9.508, 8.373, 24.395], [7.825, 5.906, 21.223], [0.757, 7.082, 24.768], [4.258, 0.461, 23.298], [2.501, 7.119, 22.81], [4.037, 3.427, 17.506], [0.758, 1.833, 24.769], [2.945, 1.338, 18.7], [6.3, 2.047, 20.634], [10.006, 1.539, 15.002], [2.509, 1.871, 22.816], [9.232, 8.528, 19.961], [8.032, 3.731, 18.476], [2.507, 3.125, 24.398], [0.726, 5.8, 21.196], [9.304, 0.318, 18.492], [2.944, 2.11, 20.528], [6.008, 4.591, 23.006], [6.008, 7.116, 22.812], [4.76, 1.559, 17.641], [7.823, 3.251, 20.509], [2.135, 3.95, 20.117], [7.166, 0.16, 20.828], [7.758, 0.458, 23.296], [0.756, 5.71, 23.294], [4.002, 0.043, 16.489], [6.568, 5.229, 18.611], [7.757, 1.832, 24.766], [0.758, 0.461, 23.297], [9.896, 2.785, 18.471], [7.759, 5.708, 23.294], [9.51, 7.116, 22.812], [6.007, 8.374, 24.394], [2.508, 9.845, 23.006], [3.461, 4.766, 17.074], [0.144, 3.423, 15.016], [0.981, 1.355, 20.482], [9.442, 10.027, 15.525], [1.051, 8.182, 17.901], [6.332, 3.934, 14.356], [7.949, 4.555, 12.069], [5.61, 7.288, 14.085], [2.0, 5.197, 14.0], [7.906, 8.835, 17.198], [6.639, 6.408, 16.013], [6.544, 2.104, 18.572], [6.895, 2.939, 15.358], [10.262, 8.068, 17.018], [0.908, 1.144, 16.345], [8.052, 2.062, 14.869], [10.254, 3.364, 20.796], [4.126, 4.628, 13.374], [5.258, 7.771, 17.16], [7.511, 3.824, 16.492], [3.017, 0.636, 14.268], [9.041, 8.713, 16.147], [5.777, 2.011, 15.86], [4.299, 5.312, 15.923]]}, "structure_after_r2SCAN": {"cell_angstrom": [10.5, 10.5, 30.0], "elements": "Si O Si O O O O O O Si O O O O Si Si O Si O Si O O O O Si O Si Si O O Si O O Si Si Si O O O Si O Si O O O Si Si Si Si O O O O O O O O O O O Si Si O O Si O O Si O O O O Hf O O O O O O O O O O O Hf Hf Hf O Hf O O O O O Hf Hf O O Hf O Hf O O O Hf O O O O Hf Hf O O Hf O O O O Hf Hf O O Hf Hf O O Hf O O Hf O O O Hf Hf O O O Hf O Hf O Hf O P O O O P O O O O O Ac O P O O O Ac Ac O O Ac P O O", "tags": "111010101100101011100001100001100000100110101101111001101110001000011100111121222112111212221112212122221211222122212111211211122111122112212222111111111111111111111111", "positions_angstrom": [[5.996, 9.934, 10.581], [0.096, 0.935, 10.359], [2.891, 8.289, 11.568], [9.895, 1.526, 6.104], [8.464, 1.771, 11.99], [2.95, 8.216, 5.382], [4.262, 7.328, 11.802], [3.954, 6.67, 8.807], [10.148, 3.27, 11.301], [10.115, 1.665, 11.731], [7.539, 0.433, 5.336], [5.524, 9.154, 5.307], [1.592, 7.291, 11.616], [8.316, 4.594, 7.748], [5.731, 7.82, 12.492], [4.426, 3.384, 8.63], [3.877, 2.148, 12.504], [7.24, 4.449, 8.912], [2.362, 2.059, 10.345], [0.412, 2.685, 6.647], [1.203, 8.597, 7.293], [1.874, 0.763, 8.272], [1.94, 2.366, 6.231], [7.34, 5.8, 9.799], [8.046, 6.024, 11.246], [10.326, 4.081, 6.082], [7.068, 9.426, 5.777], [8.041, 10.284, 8.377], [0.317, 2.795, 8.276], [5.584, 8.604, 9.747], [1.262, 4.181, 14.919], [9.375, 7.399, 7.328], [2.1, 6.208, 6.876], [9.219, 7.242, 5.71], [4.06, 9.236, 6.037], [2.875, 1.327, 7.082], [2.456, 3.088, 14.672], [3.12, 4.274, 8.302], [8.546, 5.795, 5.385], [8.479, 3.287, 11.313], [6.011, 9.404, 12.13], [1.636, 7.568, 6.104], [7.106, 7.096, 11.972], [5.764, 4.244, 8.277], [7.714, 3.234, 9.894], [3.904, 1.872, 10.936], [8.265, 1.59, 6.213], [4.192, 8.251, 9.034], [0.543, 6.852, 10.459], [4.616, 3.156, 10.22], [7.452, 10.29, 9.901], [0.289, 7.352, 5.177], [3.415, 0.221, 6.038], [9.649, 6.283, 11.086], [3.007, 8.791, 10.002], [9.588, 9.929, 8.041], [0.87, 9.887, 18.507], [4.852, 0.6, 10.486], [0.25, 1.201, 13.155], [7.849, 1.303, 7.791], [10.303, 8.498, 8.091], [2.657, 5.803, 8.351], [1.41, 5.916, 9.425], [7.112, 9.356, 7.409], [8.732, 4.411, 6.204], [4.313, 8.902, 7.588], [8.168, 8.371, 5.176], [1.108, 1.721, 9.322], [2.821, 9.473, 12.608], [0.03, 8.143, 9.63], [4.19, 2.051, 7.727], [7.878, 3.098, 5.711], [7.544, 9.989, 19.011], [5.035, 10.514, 18.755], [0.627, 7.434, 18.969], [8.907, 5.594, 19.064], [0.427, 4.675, 24.758], [3.968, 0.91, 21.144], [3.929, 4.675, 24.758], [0.428, 9.924, 24.759], [9.18, 2.266, 22.749], [3.371, 8.599, 19.717], [4.338, 3.412, 20.353], [7.428, 9.923, 24.758], [3.614, 9.18, 17.69], [2.198, 6.214, 20.014], [5.793, 6.43, 20.19], [3.93, 9.924, 24.758], [4.804, 9.649, 20.536], [5.679, 10.241, 22.939], [5.677, 2.268, 22.749], [9.18, 10.24, 22.938], [1.89, 8.287, 16.951], [1.584, 4.729, 16.507], [0.237, 1.38, 18.297], [2.178, 8.773, 24.329], [3.925, 7.483, 24.696], [3.944, 6.177, 21.02], [9.18, 3.524, 24.331], [8.369, 7.747, 15.207], [3.929, 6.108, 23.228], [7.431, 4.674, 24.759], [7.431, 7.482, 24.699], [3.93, 2.234, 24.706], [9.241, 7.055, 20.34], [2.178, 4.993, 22.94], [6.181, 8.332, 19.878], [2.977, 5.956, 18.178], [9.18, 4.988, 22.936], [5.679, 3.523, 24.332], [9.18, 8.773, 24.33], [7.507, 6.269, 21.161], [0.429, 7.482, 24.703], [3.93, 0.862, 23.233], [2.173, 7.519, 22.745], [3.736, 3.731, 17.409], [0.43, 2.233, 24.704], [2.587, 1.672, 18.618], [5.951, 2.368, 20.552], [9.673, 1.667, 14.873], [2.181, 2.271, 22.751], [8.845, 8.859, 19.856], [7.695, 4.01, 18.415], [2.179, 3.525, 24.333], [0.404, 6.174, 21.139], [8.918, 0.618, 18.361], [2.596, 2.432, 20.439], [5.68, 4.991, 22.941], [5.68, 7.517, 22.747], [4.421, 1.849, 17.557], [7.457, 3.59, 20.456], [1.798, 4.278, 20.077], [6.83, 0.488, 20.769], [7.43, 0.858, 23.231], [0.428, 6.11, 23.229], [3.688, 0.303, 16.467], [6.248, 5.529, 18.555], [7.429, 2.232, 24.701], [0.43, 0.861, 23.232], [9.54, 3.08, 18.437], [7.431, 6.108, 23.229], [9.182, 7.516, 22.747], [5.679, 8.774, 24.329], [2.18, 10.245, 22.942], [3.053, 5.014, 16.949], [-0.222, 3.551, 14.872], [0.639, 1.679, 20.455], [9.045, 10.189, 15.378], [0.7, 8.526, 17.868], [6.014, 4.149, 14.313], [7.948, 4.605, 12.076], [5.462, 7.353, 13.98], [1.615, 5.333, 13.876], [7.529, 9.086, 17.118], [6.31, 6.558, 16.007], [6.21, 2.385, 18.515], [6.59, 3.139, 15.286], [9.907, 8.402, 17.019], [0.48, 1.34, 16.306], [7.729, 2.26, 14.772], [9.918, 3.737, 20.742], [3.784, 4.823, 13.278], [4.904, 8.024, 17.131], [7.216, 4.008, 16.435], [2.759, 0.75, 14.18], [8.674, 8.911, 16.087], [5.485, 2.211, 15.816], [3.861, 5.604, 15.806]]}, "run_times": ["melt and quench of 2 cells with the learned potential PET-MAD, 64 runs (168 atoms): 2,144 to 7,727 s each on 4 vCPUs (AMD EPYC, Intel Xeon).", "r²SCAN relaxation, 127 runs (168 atoms): 392 to 2,006 s each on 16 vCPUs (AMD EPYC, Intel Xeon).", "HSE06 single point, 4 runs (168 atoms): 931 to 1,715 s each on 16 vCPUs (AMD EPYC, Intel Xeon)."]}